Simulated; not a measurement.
{"formula": "V8Fe", "space_group": "I4/mmm", "property": "orbital make-up of the electronic states", "method": {"name": "r²SCAN, with Löwdin's projections of the states", "program": "our DFT code", "known_error": "In our tests on 61 crystals, our DFT code and VASP agreed within 0.05 eV on a centre and 1 point on a share nine times in ten, but another choice of orbitals often changes a share by 10 to 60% of itself, and typically moves a centre by 0.1 eV, or by 0.3 for an early metal's d and 0.7 for a metal's p."}, "notes": ["Our DFT code projects the states on free atoms' orbitals, made orthogonal by Löwdin's method, and our own script averages over energy, so counts and shares are approximate.", "A shell's centre is the mean energy of the middle 80% of its filled states, over all its element's atoms, and its marks are the means around their 10% and 90% points. Its count includes its share of the bonds, so a formally empty shell has one too.", "Energies are from the Fermi level, and states are counted down to −12 eV, or −17 for V 3d. A shell may have gaps between its marks, so its centre is a mean and needn't be a level. Weight in a distant band can pull a mark far out, and the centre too.", "Densities of states are of both spins, and are converged to about 5%, except beside narrow peaks and in dips. Those at the Fermi level are averaged over about 0.1 eV, so beside a steep edge they take in its tail.", "The rest of the states lies in shells that aren't named, such as most elements' outer s, or in no orbital, as between the atoms. Most metals' empty p shells aren't projected on, so their neighbours' counts and shares take in part of that weight.", "The remaining notes are on the crystal's structure and ground state.", "r²SCAN puts the magnetic metals Cr, Fe and Co too low in energy beside many of their compounds, so one that has been made can seem unstable, most of all where that element is among its competing phases.", "r²SCAN can give a metal moments that are too large, or that the real one lacks, and can choose the wrong order."], "values": {"filled_shells": {"V 3d": {"electrons_per_atom": 4.0, "centre_eV": -1.45, "lower_mark_eV": -3.1, "upper_mark_eV": -0.3}, "Fe 3d": {"electrons_per_atom": 6.8, "centre_eV": -2.23, "lower_mark_eV": -3.5, "upper_mark_eV": -0.8}}, "states_at_the_fermi_level_per_eV_per_atom": 1.09, "mean_states_per_eV_per_atom_in_ranges_from_the_fermi_level": {"−1.5 to 0 eV": 1.6, "−0.3 to 0 eV": 1.48, "0 to 0.3 eV": 0.95, "0 to 1.5 eV": 0.83}, "shares_at_the_fermi_level_percent": {"V 3d": 82, "Fe 3d": 5, "the rest": 14}, "states_at_the_fermi_level_per_eV_per_atom_of_its_element": {"V 3d": 1.0, "Fe 3d": 0.45}}, "structure": {"cell": {"a": 8.884, "c": 2.951}, "sites": [["V", "8h", 0.3361, 0.3361, 0], ["V", "8i", 0.333, 0, 0], ["Fe", "2a", 0, 0, 0]], "relaxed_in": "r²SCAN", "starting_structure": "a calculated one from the Open Quantum Materials Database"}, "ground_state": {"method": "r²SCAN", "program": "our DFT code", "energy_above_hull_meV_per_atom": 2, "magnetic_order": "ferrimagnetic"}, "notes_on_the_results": {"notes": ["Within 1.5 eV of the Fermi level the density of states, per eV and atom and averaged over about 0.1 eV, is highest (1.84) at −0.55 eV. It stays above half of that from −1.88 to +0.23 eV, which reaches beyond those 1.5 eV. Within 1.5 eV of the Fermi level it is lowest (0.55) at +0.55 eV."]}, "run_times": {"this_property": ["Our DFT code, r²SCAN single point with density of states (9 atoms, 13×13×13 k-mesh, 23×23×23 k-mesh for the density of states, spin-polarised): 2.3 min on 16 vCPUs (AMD EPYC)."]}}